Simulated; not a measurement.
{"formula": "MnRhPtAl", "space_group": "I-4m2", "property": "magnetic ground state among collinear orders", "method": {"name": "r²SCAN", "program": "dft", "known_error": "On metals of V to Ni other than oxides and halides in our tests, it told rightly whether a magnet has a net moment or is an antiferromagnet in 82 of 96, made strong magnets' net moments 14% too large on average, and gave moments to 13 of 22 that have no magnetic order. Its competing phases and elements may have used any of our builds. Put on one zero, their energies agreed within 0.13 meV per atom in nine of ten, but about one magnetic run in fifty ended in another state."}, "notes": ["The moments are spins alone, and a site's is that within a sphere whose radius is about 0.4 of its atom's shortest bond.", "The values with spin–orbit coupling rest on a further run, with no atom moved and the spins started along c. All the others leave it out.", "Plain r²SCAN's moments in the antiferromagnetic metals that we tested were about right where the measured ones are large, but 1 to 2 μB too high where those are about 2 μB or less. Plain r²SCAN also gives moments, small or large, to many metals that have no magnetic order."], "caution": "Some of these results are doubtful; see the notes after them.", "structure": {"cell": {"a": 4.113, "c": 6.644}, "sites": [["Mn", "2a", 0, 0, 0], ["Rh", "2c", 0, 0.5, 0.25], ["Pt", "2d", 0, 0.5, 0.75], ["Al", "2b", 0, 0, 0.5]], "relaxed_in": "r²SCAN", "starting_structure": "a calculated one from the Alexandria database"}, "values": {"magnetic_order": "antiferromagnetic", "kind_of_order_is_decided_in_this_method": true, "net_moment_μB_per_formula_unit": 0.0, "site_moments_μB": {"Mn": [3.94, -3.94], "Al": [0.04, -0.04]}, "with_spin_orbit": {"sizes_of_spin_moments_μB": {"Mn": 3.93}}, "without_it_on_the_same_k_points": {"sizes_of_spin_moments_μB": {"Mn": 3.94}}, "list_of_orders_from_another_structure_or_filling": [{"order": "parallel spins", "energy_meV_per_magnetic_atom": 0}, {"order": "spins opposed in 1/4 of the Mn–Mn pairs at 4.30 Å and half at 6.08 Å", "energy_meV_per_magnetic_atom": 85}, {"order": "the ground state's order (spins opposed in 2/3 of the Mn–Mn pairs at 4.30 Å and none at 6.08 Å)", "energy_meV_per_magnetic_atom": 105}, {"order": "spins opposed in half of the Mn–Mn pairs at 4.30 Å and all at 6.08 Å", "energy_meV_per_magnetic_atom": 106}]}, "ground_state": {"method": "r²SCAN", "program": "dft", "energy_above_hull_meV_per_atom": 66}, "notes_on_the_results": {"notes": ["By their coarse meshes of k-points, the list's energies can be several meV off.", "The runs in the list of orders had another structure, spin state or filling of the orbitals than the ground state, so their energies don't measure the coupling of its spins.", "The crystal's relaxation began in space group F-43m with 4 atoms in the primitive cell, and didn't keep that symmetry.", "Spins are parallel out to 4.11 Å, and opposed in all of the Mn–Mn pairs at 4.42 Å and in none at 5.82 Å. The spins form alternating (001) layers, 3.3 Å apart. In the usual cubic axes of the undistorted crystal, they are (100) layers.", "This is the lowest state found from six collinear starts. The list's distances and energies, per Mn, are from rougher runs with fewer k-points, on the structure relaxed from parallel spins. With the two compared states relaxed and with the full k-points, this state lies 12.1 meV per Mn below parallel spins. The list leaves out further states, from +113 up.", "This order ends lower than in the list, after a relaxation that strains the crystal by up to 8.8%."]}}